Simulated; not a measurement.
{"formula": "AgInTeSe", "space_group": "Cc", "property": "point defect", "of": {"defect": "Sn on In's site"}, "method": {"name": "r²SCAN+rVV10 supercell at one k-point, searched from several starting structures in PBEsol, corrected for its size, and set against HSE06's band edges", "program": "VASP 6.6.1, with our DFT code for the band edges and the permittivity, and pydefect 0.10.1 for the correction"}, "notes": ["Charges from +1 to −1 were calculated, in a supercell of 48 atoms whose images lie 11.7 Å apart. There, at one mean-value k-point, away from Γ, VASP relaxed eleven defect structures with PBEsol, and then, with r²SCAN+rVV10, the best at each charge that the defect held. A relaxation stops, often at its first step in the second functional, once it is predicted to gain under 4 meV more in the first or 8 meV in the second, and that gain is counted. One that runs out of steps may have up to 50 meV left. The size correction (after Kumagai and Oba) uses a static permittivity of 10.3 to 11.2 by axis, from our DFT code's perturbation theory with r²SCAN. That functional gives this crystal a direct gap of only 0.48 eV, so the permittivity is a rough one, from a coarse k-mesh that avoids the points of high symmetry.", "Only the nearest neighbours are listed, so longer bonds may be left out.", "The remaining notes are on the crystal's structure and ground state.", "r²SCAN+rVV10 puts Cu's and Ag's filled d levels too high, so such a compound's gap is typically 0.6 to 1.1 eV too narrow, and can close.", "With spin–orbit coupling a gap in r²SCAN+rVV10 is usually too narrow, so it needn't be nearer the real one than the gap without."], "caution": "Some of these results are doubtful; see the notes after them.", "structure": {"cell": {"a": 8.888, "b": 8.899, "c": 7.527, "beta": 125.23}, "sites": [["Ag", "4a", 0, 0.1396, 0], ["In", "4a", 0.0198, 0.383, 0.4984], ["Te", "4a", 0.135, 0.1214, 0.7482], ["Se", "4a", 0.1362, 0.3796, 0.2495]], "relaxed_in": "r²SCAN+rVV10", "starting_structure": "a calculated one from the Open Quantum Materials Database"}, "values": {"host_band_gap_eV": 0.92, "stable_charges": [1, 0], "transition_levels": [{"charges": "+1/0", "above_valence_band_eV": 0.91, "below_conduction_band_eV": 0.02}], "formation_energy_with_fermi_level_at_valence_band_top_eV": {"+1": -0.06, "0": 0.85, "-1": 1.94}, "formation_energy_with_fermi_level_in_mid_gap_eV": 0.41, "growth_for_these_energies": {"favours_the_defect": "most", "chemical_potentials_from_elements_at_0_K_eV": {"Sn": -0.34, "In": -0.81}, "in_equilibrium_with": ["the phases into which the crystal would decompose, in its place", "solid AgInTe₂ from the Materials Project", "solid AgSnTe₂ (structure by analogy)"]}, "unpaired_electrons": {"+1": 0, "0": 1}}, "ground_state": {"method": "r²SCAN+rVV10", "program": "our DFT code", "energy_above_hull_meV_per_atom": 7, "magnetic_order": "none"}, "notes_on_the_results": {"notes": ["Aligned by the mean electrostatic potential, HSE06's valence-band top lies 0.29 eV below r²SCAN+rVV10's, and its conduction-band bottom 0.20 eV above r²SCAN+rVV10's, whose gap is 0.43 eV with the supercell's settings. These values leave out spin–orbit coupling, which narrows the ground state's gap by 0.10 eV. Unless it is said below, a deep level stays put while those edges move, so its depth changes by that edge's shift.", "No negative state was found to be stable in the gap (though the crossing (0/−1) lies only 0.17 eV inside the conduction band).", "At a charge of +1, it has 2 Se at 2.60 Å and 2 Te at 2.78 Å, where In had 2 Se at 2.61 Å and 2 Te at 2.79 Å. At a charge of 0, with one unpaired electron and 78% of the atoms' spin on one Sn, two Te and two Se, it has 2 Se at 2.70 Å and 2 Te at 2.89 Å, where In had 2 Se at 2.61 Å and 2 Te at 2.79 Å.", "At a charge of −1 it or the atoms near it can rearrange, but the best such structure that was found misses being stable by 0.17 eV where it comes nearest: it has 2 Se at 2.84 to 2.89 Å and 2 Te at 3.01 Å, where In had 2 Se at 2.61 Å and 2 Te at 2.79 Å, and lies 0.5 Å off the site.", "These energies put the crystal 7 meV per atom above its competing phases of other formulas, which is within the functional's error, so it is taken as level with them, which narrows the chemical potentials' range or fixes them.", "These further numbers aren't settled. At a charge of 0 the search for a trapped electron found one that is bound by 0.07 eV, but only 21% of it lies on its leading atom. The distortion that traps the electron costs 0.30 eV, so that its light would peak at 0.55 eV.", "With the Fermi level less than 0.06 eV above the valence-band top its energy is below zero, so it would form until it had pushed the Fermi level back."], "on_the_method": {"known_error": "Twenty donors' levels were 0.15 eV from measured ones on average, but the seven deeper than 0.1 eV were 0.4 off and the worst 1.4; formation energies were 0.5 eV off for Schottky and Frenkel pairs, nearly all in halides, and a like calculation of neutral oxygen vacancies was 0.8 eV off."}}, "run_times": {"this_property": ["Our DFT code, r²SCAN single point, 2 runs (8 atoms): 12 s (36 k-points) and 30 s (180 k-points) on 4 vCPUs (AMD EPYC).", "Our DFT code, r²SCAN single point with band energies (8 atoms, 100 k-points, bands at 146 k-points): 18 s on 16 vCPUs (AMD EPYC).", "Our DFT code, r²SCAN single point with band energies (8 atoms, 100 k-points, bands at 5 k-points): 19 s on 4 vCPUs (AMD EPYC).", "Our DFT code, HSE06 single point with band energies (8 atoms, 75 k-points, bands at 1 k-point): 2.7 min on 16 vCPUs (AMD EPYC).", "Our DFT code, HSE06 single point (8 atoms, 75 k-points): 2.3 min on 16 vCPUs (AMD EPYC).", "Our DFT code, r²SCAN single point with band energies (8 atoms, 75 k-points, bands at 4 k-points): 14 s on 4 vCPUs (AMD EPYC).", "Our DFT code, r²SCAN DFPT permittivity and Born charges with their ground state (8 atoms, 32 k-points): 2.3 min on 16 vCPUs (AMD EPYC).", "Our DFT code, r²SCAN DFPT Γ-point phonons with their ground state (8 atoms, 32 k-points): 12 min on 16 vCPUs (AMD EPYC).", "pydefect, finite-size charge corrections, 16 runs: 2 s each on 4 vCPUs (AMD EPYC), summing to 32 s.", "Its runs, timed or not, include those on the perfect crystal, and any on an element, but not those behind its hull of competing phases."]}}